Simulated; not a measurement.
{"formula": "Sr(BF4)Br", "space_group": "Pmn2_1", "property": "band gap", "method": {"name": "HSE06, without phonons or spin–orbit coupling, but for the values that name the coupling", "program": "dft"}, "notes": ["Coordinates of k are in the reciprocal axes of the conventional cell."], "caution": "The crystal's structure or ground state is in some doubt; see the notes after the results.", "values": {"band_gap_eV": 6.14, "gap_type": "indirect", "valence_top_at": "zone-boundary point k = (0.5, 0.5, 0.5)", "conduction_bottom_at": "Γ", "least_direct_gap_eV": 6.24, "least_direct_gap_at": "Γ", "band_gap_with_spin_orbit_eV": 6.08}, "structure": {"cell": {"a": 5.248, "b": 9.154, "c": 4.51}, "sites": [["Sr", "2a", 0, 0.212, 0], ["B", "2a", 0, 0.626, -0.0702], ["Br", "2a", 0, 0.9691, 0.5042], ["F", "2a", 0, 0.4829, 0.0365], ["F", "2a", 0, 0.6284, 0.6218], ["F", "4b", 0.222, 0.6985, 0.0305]], "relaxed_in": "r²SCAN", "starting_structure": "a calculated one, made by putting other elements into a structure from the Materials Project or the Crystallography Open Database and relaxing it with the learned potential PET-OMat"}, "ground_state": {"method": "r²SCAN", "program": "dft", "energy_above_hull_meV_per_atom": 14, "band_gap_eV": 5.54, "magnetic_order": "none"}, "notes_on_the_results": {"notes": ["The gap with spin–orbit coupling is HSE06's, less the 0.06 eV that the coupling takes from the gap in r²SCAN on this structure.", "The remaining notes are on the crystal's structure and ground state.", "The crystal's relaxation moved far from the starting structure."], "on_the_method": {"known_error": "In our tests on 19 halides to which it gave over 6 eV, HSE06 was 2 eV narrower than the measured gap on average."}}, "run_times": {"this_property": ["HSE06 single point with band energies (14 atoms, 24 k-points, bands at 3 k-points): 21 s on 16 vCPUs (Intel Xeon).", "r²SCAN+SOC single point with band energies (14 atoms, 48 k-points, with a search for the band edges over many further k-points): 29 s on 16 vCPUs (AMD EPYC).", "Together these used 13 vCPU-minutes.", "Of these, the runs added for a study of the band edges with spin–orbit coupling (methods run: r²SCAN+SOC) used 7.7 vCPU-minutes.", "A calculation may also rest on runs that weren't added for it."]}}